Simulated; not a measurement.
{"formula": "KUVCl6", "space_group": "P-31c", "property": "band gap", "method": {"name": "HSE06, without phonons or spin–orbit coupling", "program": "dft", "known_error": "We have no test on such magnets, and in our tests on four magnetic dioxides of actinides HSE06 missed the measured gap by 0.3 eV on average."}, "notes": ["The least direct gap is taken within one spin.", "Excitations within a partly filled d shell can absorb light far below this gap.", "Spin–orbit coupling, which is left out, splits a partly filled f shell, and may change this gap markedly.", "The remaining notes are on the crystal's structure and ground state.", "A partly filled 5f shell has several states in r²SCAN, and a calculation can end in one that is up to 0.1 eV per atom above the lowest, with another gap and another ranking of the magnetic orders. In our tests against measurement, r²SCAN bound uranium's fluorides and chlorides too strongly, by 0.06 to 0.24 eV per atom, and most at its highest valences.", "The ground state's moments on uranium are the spins alone, without the orbital moments that spin–orbit coupling brings. The real moments on uranium, and their order, may be quite different, or they may vanish.", "r²SCAN puts the filled 5f levels of uranium too high and the empty ones too low, so the real gap may be much wider than r²SCAN's, as it was by 1.5 to 2 eV in our tests of three dioxides.", "r²SCAN+U+rVV10 can choose the wrong magnetic order, or give one to a crystal that really has none."], "caution": "The crystal's structure or ground state is in some doubt; see the notes after the results.", "structure": {"cell": {"a": 6.828, "c": 13.088}, "sites": [["K", "2b", 0, 0, 0], ["U", "2c", "1/3", "2/3", 0.25], ["V", "2d", "2/3", "1/3", 0.25], ["Cl", "12i", 0.0286, 0.3787, 0.6371]], "relaxed_in": "r²SCAN+U+rVV10 (U = 1 eV on V)", "starting_structure": "a calculated one from the Alexandria database"}, "values": {"band_gap_eV": 3.25, "gap_type": "indirect, but nearly direct", "valence_top_at": "Γ", "conduction_bottom_at": "K", "least_direct_gap_eV": 3.26, "least_direct_gap_at": "K", "band_gap_with_spin_orbit_eV": null, "sizes_of_the_largest_moments_within_atomic_spheres_μB": {"U": 2.72, "V": 2.51}}, "ground_state": {"method": "r²SCAN+U+rVV10", "program": "dft", "energy_above_hull_meV_per_atom": 70, "band_gap_eV": 1.63, "band_gap_with_spin_orbit_eV": 1.46, "magnetic_order": "ferromagnetic", "kind_of_order_is_decided_in_this_method": false}, "notes_on_the_results": {"notes": ["Both edges belong to the majority spin.", "HSE06 with spin–orbit coupling isn't set up here for magnets. The change that the coupling makes in r²SCAN+U+rVV10 would leave a gap of 3.08 eV, but what it does to this partly filled shell there needn't hold in HSE06.", "The remaining notes are on the crystal's structure and ground state.", "The magnetic order is undecided, since the lowest states are too close to rank with confidence."]}, "run_times": {"this_property": ["HSE06 single point with band energies (18 atoms, 18 k-points, bands at 3 k-points, spin-polarised): 5.1 min on 16 vCPUs (Intel Xeon).", "HSE06 single point with band energies (18 atoms, 18 k-points, bands at 3 k-points, spin-polarised): 3.8 min on 32 vCPUs (Intel Xeon).", "PBEsol+U single point, 9 runs (18 atoms, 12 k-points, spin-polarised): 20 s to 9.4 min each on 4 vCPUs (Intel Xeon), summing to 42 min.", "PBEsol+U search for the lowest filling of the orbitals (18 atoms, 12 k-points, spin-polarised, light settings): 14 min on 4 vCPUs (Intel Xeon).", "Together these used 7.1 vCPU-hours."]}}